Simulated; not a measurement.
{"formula": "Ba2PtSbN", "space_group": "P4/mmm", "property": "orbital make-up of the electronic states", "method": {"name": "r²SCAN+rVV10, with Löwdin's projections of the states", "program": "our DFT code", "known_error": "In our tests on 61 crystals, our DFT code and VASP agreed within 0.05 eV on a centre and 1 point on a share nine times in ten, but another choice of orbitals often changes a share by 10 to 60% of itself, and typically moves a centre by 0.1 eV, or by 0.3 for an early metal's d and 0.7 for a metal's p."}, "notes": ["Our DFT code projects the states on free atoms' orbitals, made orthogonal by Löwdin's method, and our own script averages over energy, so counts and shares are approximate.", "A shell's centre is the mean energy of the middle 80% of its filled states, over all its element's atoms, and its marks are the means around their 10% and 90% points. Its count includes its share of the bonds, so a formally empty shell has one too.", "What a shell has below the lowest energy that is counted, as in the 2s bands of N, O and F, is left out, so its count can be short.", "Energies are from the Fermi level, and states are counted down to −12 eV, or −17 for Ba 5p and Sb 5s. A shell may have gaps between its marks, so its centre is a mean and needn't be a level. Weight in a distant band can pull a mark far out, and the centre too.", "Densities of states are of both spins, and are converged to about 5%, except beside narrow peaks and in dips. Those at the Fermi level are averaged over about 0.1 eV, so beside a steep edge they take in its tail.", "The rest of the states lies in shells that aren't named, such as most elements' outer s, or in no orbital, as between the atoms. Most metals' empty p shells aren't projected on, so their neighbours' counts and shares take in part of that weight.", "The empty d shell of Ba is projected on for the shares, and not for the counts.", "The d shell of Ba is wide enough to take in part of the neighbours' states, so its weight at the Fermi level can be too high.", "These states are calculated without spin–orbit coupling, which would split Ba 5p, Pt 5d and Sb 5p."], "values": {"filled_shells": {"Ba 5p": {"electrons_per_atom": 6.0, "centre_eV": -13.65, "lower_mark_eV": -14.2, "upper_mark_eV": -13.2}, "Pt 5d": {"electrons_per_atom": 8.5, "centre_eV": -3.74, "lower_mark_eV": -6.2, "upper_mark_eV": -2.1}, "Sb 5s": {"electrons_per_atom": 1.8, "centre_eV": -8.36, "lower_mark_eV": -9.1, "upper_mark_eV": -7.5}, "Sb 5p": {"electrons_per_atom": 4.4, "centre_eV": -1.48, "lower_mark_eV": -2.8, "upper_mark_eV": -0.6}, "N 2p": {"electrons_per_atom": 4.3, "centre_eV": -4.51, "lower_mark_eV": -7.6, "upper_mark_eV": -1.2}}, "states_at_the_fermi_level_per_eV_per_atom": 0.26, "mean_states_per_eV_per_atom_in_ranges_from_the_fermi_level": {"−1.5 to 0 eV": 0.53, "−0.3 to 0 eV": 0.29, "0 to 0.3 eV": 0.26, "0 to 1.5 eV": 0.33}, "shares_at_the_fermi_level_percent": {"Sb 5p": 27, "N 2p": 24, "Pt 5d": 24, "Ba 5d": 19, "Sb 5s": 1, "the rest": 6}, "states_at_the_fermi_level_per_eV_per_atom_of_its_element": {"Ba 5d": 0.12, "Pt 5d": 0.3, "Sb 5s": 0.01, "Sb 5p": 0.34, "N 2p": 0.31}}, "structure": {"cell": {"a": 6.025, "c": 3.77}, "sites": [["Ba", "2e", 0, 0.5, 0.5], ["Pt", "1a", 0, 0, 0], ["Sb", "1c", 0.5, 0.5, 0], ["N", "1b", 0, 0, 0.5]], "relaxed_in": "r²SCAN+rVV10", "starting_structure": "a calculated one from the Alexandria database"}, "ground_state": {"method": "r²SCAN+rVV10", "program": "our DFT code", "energy_above_hull_meV_per_atom": 73, "magnetic_order": "none"}, "notes_on_the_results": {"notes": ["Within 1.5 eV of the Fermi level the density of states, per eV and atom and averaged over about 0.1 eV, is highest (0.76) at the lower end of that range. Within 1.5 eV of the Fermi level it is lowest (0.17) at +1.20 eV."]}, "run_times": {"this_property": ["Our DFT code, r²SCAN+rVV10 single point with density of states, 2 runs (5 atoms, 360 k-points, 2,057-point k-mesh for the density of states): 38 to 39 s each on 4 vCPUs (Intel Xeon).", "Of these, the runs added for the analysis of the shells (methods run: r²SCAN+rVV10) used 2.5 vCPU-minutes.", "Of these, the runs added for the analysis of the Fermi level (methods run: r²SCAN+rVV10) used 2.6 vCPU-minutes.", "A calculation may also rest on runs that weren't added for it."]}}